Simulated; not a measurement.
{"property": "hyperfine couplings of a paramagnetic defect, as ESR and ENDOR would see them", "host": "diamond", "formula": "C", "defect": "Li on a site of C", "symbol": "Li_C", "charge": -2, "spin_S": "1/2", "method": "Every coupling is calculated by DFT, and not measured, in the plane-wave PAW program VASP 6.6.1 (a patched build), with the tensors as in Szász, Hornos, Marsman and Gali (Phys. Rev. B 88, 075202). Each is under its method's name: the screened hybrid HSE06; DD-PBE0, an unscreened hybrid with a share of 1/ε∞ = 0.173 of exact exchange (with ε∞ from r²SCAN in our DFT code); the meta-GGA r²SCAN; or the GGA PBEsol. With less exact exchange a trapped carrier tends to spread further. The cell has 216 sites, on r²SCAN's lattice from our DFT code, with the Γ point alone, a cutoff of 435 eV and the PAW files C and Li_sv_GW. The starting structure and the spin came from an earlier search over sites, shapes and spins, in r²SCAN and HSE06 in our DFT code. HSE06 relaxed it at that spin, aiming at forces under 0.05 eV/Å. Each method was then made self-consistent at that one structure and spin, from HSE06's orbitals. The contact term includes VASP's perturbative term for the core's polarisation at C, which VASP finds with a GGA's potential in every method. The calculation is scalar-relativistic, with no spin–orbit coupling, and so has no g shift and no orbital term. It has no vibrations either. Nuclear spins, moments and abundances are from EasySpin's table, after Stone (IAEA INDC(NDS)-0658 and 0650).", "lab_check": "For nuclei other than transition-metal guests' own, the method passed its check against 73 measured couplings of 45 centres: HSE06's median error in a coupling's size was 7%, with 65 within 30%. DD-PBE0's was 7%, r²SCAN's 10% and PBEsol's 19%. HSE06's median error in 16 measured quadrupole couplings' sizes was 8%, and 58 of 71 centres had the point group of their source's model. Signs weren't checked, and many of the measured values were read from abstracts or from others' tables. Another 8 measured centres have no finished calculation.", "known_error": "In tests in HSE06 on a few centres, the largest coupling of the atom with the most spin changed by up to 7% in a cell twice as large (5 centres, in SiC, AlN, Si₃N₄ and HfO₂), by up to 3% with a higher cutoff and finer grids (9 centres), and by under 1% when relaxed further (10). In the first two of those tests, weaker couplings changed by up to 11% and 6%. All of those were at the Γ point. For five more centres in smaller cells of InGaZnO₄, In₂O₃ and ZnO, three of them at a mean-value point, the higher cutoff and finer grids changed none by over 4%. In narrower gaps the spin reaches further, and the errors are larger: for Se⁺ in Si, in PBEsol, 512 sites on a mesh changed the nearest Si's coupling by about 20%, and a weaker one by over a factor of two. Each PAW file was tested on a few small radicals or free ions, against all-electron X2C in PySCF in the same functional, with the coupling's operator by our own code. Each isotope below has VASP's error in a for the worst test with s-like spin, and for the worst with pure p or d spin, whose a comes from polarisation alone, where there was such a test. Those errors are percentages of the all-electron HSE06 value, and a positive one lies on the side away from zero. With p or d spin, much of r²SCAN's and PBEsol's difference from HSE06 in a is this error in the core's treatment, so b and the atoms' spins compare the functionals more fairly. The field gradients weren't tested in that way. Quadrupole couplings of B, Zn, Ga, Ge and In may be somewhat off. Searching 47 defects again, with three times the random moves, found a state that was over 0.1 eV lower at 5 of their 154 stable charges (3%), all in oxides.", "definitions": "Couplings are for H = S·A·I, with the state's whole spin S, and include the sign of the isotope's magnetic moment. The isotropic part a is the contact term. The axial part b is half of the dipolar principal value of largest size, so an axial tensor has a + 2b along its axis and a − b across it. At g = 2, 28.0 MHz splits a line by 1 mT. Vzz is the electric field gradient's principal value of largest size, and η is |Vxx − Vyy|/|Vzz|. In the methods other than HSE06, b and Vzz are from the principal values whose axes lie nearest to HSE06's. An atom's spin is the net spin, in electrons, of all the space that is nearer to it than to any other atom, so a vacancy's is shared among its neighbours. The parts by angular momentum are those within its PAW sphere, which misses much of a diffuse orbital and can take in some of a neighbour's. Places are in Å from the defect's middle. They and the axes are in the Cartesian frame of the primitive cell below. A small v is a vacancy.", "notes": ["The quadrupole coupling of Li may be somewhat too large. "], "structure_in_HSE06": {"in_words": "One Li lies on a 4-fold site of C, with 7 C at 1.70 to 2.40 Å.", "atoms_as_element_x_y_z_spin": ["Li 0.00 0.00 0.00 0.08", "C -0.90 1.12 -0.91 0.07", "C -0.90 -0.91 1.12 0.07", "C 1.12 -0.91 -0.91 0.07", "C 1.07 1.07 1.07 0.47"]}, "spin_on_all_atoms_by_element": {"HSE06": {"C": 0.92, "Li": 0.08}, "DD-PBE0": {"C": 0.92, "Li": 0.08}, "r²SCAN": {"C": 0.92, "Li": 0.08}, "PBEsol": {"C": 0.91, "Li": 0.09}}, "isotopes": {"⁷Li": {"I": "3/2", "γ/2π_MHz/T": 16.548, "Q_barn": -0.04, "natural_abundance_percent": 92.41, "tests_on_radicals": {"with s-like spin": {"all_electron_a_in_HSE06_MHz": 385, "VASP's_error_percent": {"HSE06": -5, "r²SCAN": -7, "PBEsol": -4}}}}, "¹³C": {"I": "1/2", "γ/2π_MHz/T": 10.708, "natural_abundance_percent": 1.07, "tests_on_radicals": {"with s-like spin": {"all_electron_a_in_HSE06_MHz": 288, "VASP's_error_percent": {"HSE06": 1, "r²SCAN": 9, "PBEsol": 5}}, "with pure p spin": {"all_electron_a_in_HSE06_MHz": 83.2, "VASP's_error_percent": {"HSE06": 5, "r²SCAN": 40, "PBEsol": 19}}, "VASP's_error_in_b_in_HSE06_percent": 3}}}, "about_the_shells": "No symmetry was imposed on the runs. The approximate point group has those of the crystal's operations that keep the nearby atoms within 0.07 Å (0.2 Å in a flexible network, if its bonds match), and the main spins and their couplings within 15%, in HSE06 or on a mesh if one was run. Spins and tensors are averaged over it, since the supercell and its k-point often have less symmetry than the defect. Where they split like nuclei by more than that, the group found is too low. A shell is the nuclei of one element that lie about as far from the defect's middle and whose principal values match within about 5% of the largest, by symmetry or by chance. Its values are their mean, and its place, neighbours and axis are those of one of them. Only the defect's own atoms, those with the most spin and the most strongly coupled are given, and none that lies nearly as close to the defect's image in the next cell. The values are for one frozen structure, whose spin can be gathered on fewer atoms than ESR finds. A real centre that hops or tunnels between like distortions shows their average, and one on another of the host's sites may differ.", "approximate_point_group": "C3v", "shells": [{"nucleus": "⁷Li", "count": 1, "role": "the defect's own", "place_Å": "0.00 0.00 0.00", "from_the_nearest_atom_with_the_most_spin_Å": 1.86, "neighbours": "7 C at 1.70 to 2.40 Å", "spin_on_each_atom": {"HSE06": 0.083, "DD-PBE0": 0.084, "r²SCAN": 0.081, "PBEsol": 0.089}, "spin_in_its_sphere_in_HSE06": {"s": 0.002, "p": 0.021, "d": 0.001}, "isotropic_a_MHz": {"HSE06": 11.9, "DD-PBE0": 19.7, "PBEsol": 36.8}, "axial_b_MHz": {"HSE06": 6.26, "DD-PBE0": 5.95, "r²SCAN": 5.83, "PBEsol": 5.11}, "principal_values_in_HSE06_MHz": [24.5, 5.69, 5.69], "axis_of_b_in_HSE06": "0.58 0.58 0.58", "quadrupole_coupling_eQVzz/h_MHz": {"HSE06": -0.63, "DD-PBE0": -0.61, "r²SCAN": -0.57, "PBEsol": -0.55}, "η_in_HSE06": 0.0}, {"nucleus": "¹³C", "count": 1, "role": "the one with the most spin in HSE06", "place_Å": "1.07 1.07 1.07", "neighbours": "3 C at 1.49 Å and 1 Li at 1.86 Å", "spin_on_each_atom": {"HSE06": 0.466, "DD-PBE0": 0.434, "r²SCAN": 0.432, "PBEsol": 0.353}, "spin_in_its_sphere_in_HSE06": {"s": 0.033, "p": 0.299}, "isotropic_a_MHz": {"HSE06": 172, "DD-PBE0": 156, "r²SCAN": 177, "PBEsol": 120}, "core's_part_of_a_in_HSE06_MHz": -62.7, "axial_b_MHz": {"HSE06": 55.1, "DD-PBE0": 51.6, "r²SCAN": 52.9, "PBEsol": 41.7}, "principal_values_in_HSE06_MHz": [282, 117, 117], "axis_of_b_in_HSE06": "0.58 0.58 0.58"}, {"nucleus": "¹³C", "count": 3, "place_Å": "-0.90 1.12 -0.91", "from_the_nearest_atom_with_the_most_spin_Å": 2.8, "neighbours": "3 C at 1.47 to 1.50 Å and 1 Li at 1.70 Å", "spin_on_each_atom": {"HSE06": 0.071, "DD-PBE0": 0.077, "r²SCAN": 0.077, "PBEsol": 0.086}, "spin_in_its_sphere_in_HSE06": {"s": 0.004, "p": 0.048}, "isotropic_a_MHz": {"HSE06": 20.8, "DD-PBE0": 19.9, "r²SCAN": 21.6, "PBEsol": 16.0}, "core's_part_of_a_in_HSE06_MHz": -10.2, "axial_b_MHz": {"HSE06": 9.34, "DD-PBE0": 9.94, "r²SCAN": 10.3, "PBEsol": 10.7}, "principal_values_in_HSE06_MHz": [39.5, 11.5, 11.5], "axis_of_b_in_HSE06": "0.64 -0.43 0.64"}, {"nucleus": "¹³C", "count": 3, "place_Å": "2.77 0.97 2.77", "from_the_nearest_atom_with_the_most_spin_Å": 2.4, "neighbours": "4 C at 1.53 to 1.55 Å", "spin_on_each_atom": {"HSE06": 0.031, "DD-PBE0": 0.03, "r²SCAN": 0.031, "PBEsol": 0.026}, "spin_in_its_sphere_in_HSE06": {"s": 0.004, "p": 0.02}, "isotropic_a_MHz": {"HSE06": 27.9, "DD-PBE0": 26.2, "r²SCAN": 29.0, "PBEsol": 22.4}, "core's_part_of_a_in_HSE06_MHz": -3.99, "axial_b_MHz": {"HSE06": 4.18, "DD-PBE0": 3.98, "r²SCAN": 4.21, "PBEsol": 3.47}, "principal_values_in_HSE06_MHz": [36.3, 23.9, 23.6], "axis_of_b_in_HSE06": "0.60 0.52 0.60"}, {"nucleus": "¹³C", "count": 3, "place_Å": "0.09 1.87 1.87", "from_the_nearest_atom_with_the_most_spin_Å": 1.49, "neighbours": "4 C at 1.49 to 1.55 Å", "spin_on_each_atom": {"HSE06": -0.002, "DD-PBE0": 0.0, "r²SCAN": -0.003, "PBEsol": 0.004}, "spin_in_its_sphere_in_HSE06": {"s": -0.002, "p": -0.008}, "isotropic_a_MHz": {"HSE06": -14.7, "DD-PBE0": -12.8, "r²SCAN": -13.0, "PBEsol": -8.78}, "core's_part_of_a_in_HSE06_MHz": 1.54, "axial_b_MHz": {"HSE06": 1.37, "DD-PBE0": 1.35, "r²SCAN": 1.44, "PBEsol": 1.27}, "principal_values_in_HSE06_MHz": [-16.4, -15.7, -11.9], "axis_of_b_in_HSE06": "-0.29 0.68 0.68"}, {"nucleus": "¹³C", "count": 3, "place_Å": "-2.60 0.98 -2.60", "from_the_nearest_atom_with_the_most_spin_Å": 5.19, "neighbours": "4 C at 1.53 to 1.55 Å", "spin_on_each_atom": {"HSE06": 0.007, "DD-PBE0": 0.008, "r²SCAN": 0.008, "PBEsol": 0.009}, "spin_in_its_sphere_in_HSE06": {"s": 0.001, "p": 0.004}, "isotropic_a_MHz": {"HSE06": 6.97, "DD-PBE0": 7.35, "r²SCAN": 7.99, "PBEsol": 8.11}, "core's_part_of_a_in_HSE06_MHz": -0.82, "axial_b_MHz": {"HSE06": 1.06, "DD-PBE0": 1.13, "r²SCAN": 1.18, "PBEsol": 1.24}, "principal_values_in_HSE06_MHz": [9.09, 5.98, 5.84], "axis_of_b_in_HSE06": "0.65 -0.41 0.65"}], "agreement_between_methods": {"about": "Each is against HSE06. The overlap is 1 − Σ|s − s′|/Σ(|s| + |s′|) over all atoms, and is 1 where their spins are the same. The counts and the mean are over the shells above that have a principal value of 5 MHz or more in HSE06, and the mean is of the changes' sizes, in the principal value whose axis lies nearest to that of HSE06's largest.", "DD-PBE0": {"overlap_of_the_atoms'_spins": 0.96, "shells_with_the_same_sign_of_a": "6 of 6", "same_strongest_shell": true, "mean_change_in_the_largest_principal_value_percent": 10}, "r²SCAN": {"overlap_of_the_atoms'_spins": 0.96, "shells_with_the_same_sign_of_a": "5 of 5", "same_strongest_shell": true, "mean_change_in_the_largest_principal_value_percent": 7}, "PBEsol": {"overlap_of_the_atoms'_spins": 0.88, "shells_with_the_same_sign_of_a": "6 of 6", "same_strongest_shell": true, "mean_change_in_the_largest_principal_value_percent": 33}}, "host_crystal": {"space_group": "Fd-3m", "primitive_cell_Å": ["0.0000 1.7799 -1.7799", "-1.7799 -1.7799 0.0000", "0.0000 1.7799 1.7799"], "supercell_matrix": [[-3, 0, 3], [-3, 0, -3], [-3, -6, -3]], "nearest_image_Å": 10.7}, "run_times": ["a rough start in PBEsol or PBEsol+U, an HSE06 relaxation, and the couplings in HSE06 and then in the three other methods, in VASP (216 atoms): 5,753 s on 16 vCPUs (AMD EPYC)."]}